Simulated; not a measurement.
{"formula": "Tl2MnBr3F", "space_group": "Immm", "property": "relaxed structure and formation energy", "method": {"name": "r²SCAN+U+rVV10 (U = 1.7 eV on Mn)", "program": "our DFT code", "known_error": "On oxides and halides with a U in our tests, it missed measured formation enthalpies by 0.03 eV per atom and volumes by 2% on average. Its competing phases and elements may have used any of our builds. Put on one zero, their energies agreed within 0.13 meV per atom in nine of ten, but about one magnetic run in fifty ended in another state."}, "notes": ["A learned potential took the relaxation's first steps, and DFT finished it. No distortion of lower symmetry was looked for, except any that an order of spins or orbitals brings, so the crystal may be unstable against one.", "The values with spin–orbit coupling rest on a further run, with no atom moved and the spins started along c. All the others leave it out. In our tests on six compounds, our DFT code and VASP differed by 0.01 eV per atom on average in the coupling's effect on the formation energy.", "The hull is built from a list of measured and predicted phases of these elements, in the same method. Most of those were relaxed by a learned potential and then loosely by DFT, which in a few left the potential's cell as it was.", "The energies of the metals with a U, and of O₂, F₂ and Cl₂, each have a shift that is fitted to measured formation enthalpies.", "In our tests on fluorides of Cr and Co, the method favoured the metal's higher valence by about 0.2 eV per metal atom, which bears on the energy above the hull.", "A label such as Br1 counts that element's sites, in the structure's order.", "The formation energy is relative to hcp Tl, Mn's fitted energy, solid Br₂ and F₂'s fitted energy.", "Our list of phases has no other structure of this formula, so none was compared.", "Its gap is called direct or indirect in the zone of the magnetic cell, which is twice as large as the crystal's primitive cell and folds its bands.", "In our tests on five chlorides and bromides, the gap in r²SCAN with a U was up to 1.5 eV too narrow. We have tested no fluoride, whose gap may be several eV too narrow.", "With spin–orbit coupling a gap in r²SCAN+U+rVV10 is usually too narrow, so it needn't be nearer the real one than the gap without.", "r²SCAN+U+rVV10 can choose the wrong magnetic order, or give one to a crystal that really has none."], "structure": {"cell": {"a": 4.062, "b": 5.399, "c": 17.322}, "sites": [["Tl", "4i", 0, 0, 0.3492], ["Mn", "2a", 0, 0, 0], ["Br", "2d", 0.5, 0, 0.5], ["Br", "4i", 0, 0, 0.1587], ["F", "2b", 0, 0.5, 0.5]], "relaxed_in": "r²SCAN+U+rVV10 (U = 1.7 eV on Mn)", "before_relaxation": {"source": "a calculated one from the Alexandria database", "space_group": "Immm", "cell": {"a": 4.173, "b": 5.51, "c": 17.746}, "sites": [["Tl", "4i", 0, 0, 0.3498], ["Mn", "2a", 0, 0, 0], ["Br", "2d", 0.5, 0, 0.5], ["Br", "4i", 0, 0, 0.1569], ["F", "2b", 0, 0.5, 0.5]]}}, "values": {"formation_energy_eV_per_atom": -1.426, "energy_above_hull_meV_per_atom": 28, "band_gap_eV": 2.38, "gap_is_direct": true, "least_direct_gap_eV": 2.38, "density_g_per_cm3": 6.32, "volume_Å3_per_atom": 27.14, "magnetic_order": "antiferromagnetic", "kind_of_order_is_decided_in_this_method": true, "net_moment_μB_per_formula_unit": 0.0, "formation_energy_with_spin_orbit_eV_per_atom": -1.375, "band_gap_with_spin_orbit_eV": 2.1, "dimensions_of_bonding": 3, "is_polar": false, "nearest_neighbours_Å": {"Mn–F": 2.03, "Mn–Br": 2.7, "Tl–Br": 3.3}, "neighbours": {"Tl": "7 Br (1 at 3.30, 2 at 3.31 and 4 at 3.38 Å)", "Mn": "2 F at 2.03 Å (180° apart) and 4 Br (2 at 2.70 and 2 at 2.75 Å) [MnF₂Br₄ octahedron]", "Br1": "2 Mn at 2.70 Å (180° apart) and 4 Tl at 3.31 Å", "Br2": "1 Mn at 2.75 Å and 5 Tl (1 at 3.30 and 4 at 3.38 Å)", "F": "2 Mn at 2.03 Å (180° apart)"}, "shortest_distances_of_other_pairs_Å": {"Tl–F": 3.76}, "lowest_mixture_of_other_formulas": [{"formula": "TlBr", "space_group": "Pm-3m", "share_of_atoms": 0.429, "formation_energy_eV_per_atom": -0.954, "structure_is_from": "the Materials Project"}, {"formula": "TlMnBr3", "space_group": "Pnma", "share_of_atoms": 0.357, "formation_energy_eV_per_atom": -1.159, "structure_is_by_analogy": true}, {"formula": "MnF2", "space_group": "Pbcn", "share_of_atoms": 0.214, "formation_energy_eV_per_atom": -2.944, "structure_is_from": "the Materials Project"}], "energy_above_that_mixture_meV_per_atom": 28}, "notes_on_the_results": {"notes": ["Through its 7 Br, Tl shares faces with 2 Tl, edges with 7 Tl and 4 Mn, and corners with 6 Tl and 1 Mn. Through its 4 Br and 2 F, Mn shares edges with 8 Tl, and corners with 2 Tl and 4 Mn (Mn–F/Br–Mn 180°).", "The MnF₂ in the mixture lies 3 meV per atom below its usual form, which is in space group P4_2/mnm (COD 9007535).", "Occupations of the d shells' natural orbitals, out of 1 for each spin, with U = 1.7 eV on Mn: Mn, majority 1.00 × 3, 0.99, 0.98 and minority 0.09, 0.08, 0.03 × 2, 0.02."]}, "run_times": {"relaxation_and_ground_state": ["The learned potential PET-OMat, first guess at the structure, which DFT may not use (7 atoms): 11 s on 4 vCPUs (AMD EPYC).", "Our DFT code, r²SCAN+U+rVV10 single point, 10 runs (spin-polarised): from 8 s (7 atoms, 36 k-points, light settings) to 17 s (14 atoms, 20 k-points, light settings) on 4 vCPUs (Intel Xeon), summing to 2.0 min.", "Our DFT code, r²SCAN+U+rVV10 relaxation, 4 runs (spin-polarised): from 6 s (7 atoms, 64 k-points, 6 steps) to 23 s (14 atoms, 144 k-points, 4 steps) on 16 vCPUs, summing to 48 s.", "Our DFT code, r²SCAN+U+rVV10 single point with band energies, 3 runs (14 atoms, spin-polarised): from 10 s (20 k-points, bands at 10 k-points) to 25 s (144 k-points, bands at 27 k-points) on 16 vCPUs, summing to 48 s.", "Our DFT code, r²SCAN+U+rVV10+SOC single point with band energies, 2 runs (14 atoms, 20 k-points): 21 s (bands at 10 k-points) and 74 s (with a search for the band edges over many further k-points) on 16 vCPUs (Intel Xeon).", "Together these used 60 vCPU-minutes."]}}